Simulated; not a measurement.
{"formula": "SbBr11", "space_group": "P-1", "property": "orbital make-up of the electronic states", "method": {"name": "r²SCAN+rVV10, with Löwdin's projections of the states", "program": "our DFT code", "known_error": "In our tests on 61 crystals, our DFT code and VASP agreed within 0.05 eV on a centre and 1 point on a share nine times in ten, but another choice of orbitals often changes a share by 10 to 60% of itself, and typically moves a centre by 0.1 eV, or by 0.3 for an early metal's d and 0.7 for a metal's p."}, "notes": ["Our DFT code projects the states on free atoms' orbitals, made orthogonal by Löwdin's method, and our own script averages over energy, so counts and shares are approximate.", "A shell's centre is the mean energy of the middle 80% of its filled states, over all its element's atoms, and its marks are the means around their 10% and 90% points. Its count includes its share of the bonds, so a formally empty shell has one too.", "Energies are from the valence-band top, and states are counted down to −17 eV. A shell may have gaps between its marks, so its centre is a mean and needn't be a level. Weight in a distant band can pull a mark far out, and the centre too.", "The shares of the highest filled and the lowest empty state are means over any states that are degenerate with them. Those within 0.3 eV can differ, since a flatter band nearby can outweigh that state.", "The rest of the states lies in shells that aren't named, such as most elements' outer s, or in no orbital, as between the atoms.", "These states are calculated without spin–orbit coupling, which would split Br 4p and Sb 5p.", "The remaining notes are on the crystal's structure and ground state.", "The gap of a halide in r²SCAN+rVV10 is typically 25 to 35% too narrow, by our tests."], "caution": "The crystal's structure or ground state is in some doubt; see the notes after the results.", "values": {"filled_shells": {"Sb 5s": {"electrons_per_atom": 1.4, "centre_eV": -10.01, "lower_mark_eV": -15.3, "upper_mark_eV": -8.4}, "Sb 5p": {"electrons_per_atom": 2.4, "centre_eV": null, "lower_mark_eV": null, "upper_mark_eV": -3.5}, "Br 4p": {"electrons_per_atom": 5.1, "centre_eV": -1.86, "lower_mark_eV": -4.7, "upper_mark_eV": -0.4}}, "shares_within_0.3_eV_of_the_valence_band_top_percent": {"Br 4p": 99, "the rest": 1}, "shares_within_0.3_eV_of_the_conduction_band_bottom_percent": {"Br 4p": 71, "Sb 5s": 26, "the rest": 2}, "shares_of_the_highest_filled_state_percent": {"Br 4p": 99, "the rest": 1}, "shares_of_the_lowest_empty_state_percent": {"Br 4p": 70, "Sb 5s": 27, "the rest": 3}}, "structure": {"cell": {"a": 7.138, "b": 8.05, "c": 7.419, "alpha": 92.18, "beta": 110.31, "gamma": 86.56}, "sites": [["Sb", "1a", 0, 0, 0], ["Br", "1g", 0, 0.5, 0.5], ["Br", "2i", 0.1196, 0.6959, 0.0526], ["Br", "2i", 0.2249, 0.0351, 0.8029], ["Br", "2i", 0.2877, 0.0761, 0.3257], ["Br", "2i", 0.3438, 0.4156, 0.7392], ["Br", "2i", 0.4731, 0.3423, 0.2819]], "relaxed_in": "r²SCAN+rVV10", "starting_structure": "a calculated one from the Alexandria database"}, "ground_state": {"method": "r²SCAN+rVV10", "program": "our DFT code", "energy_above_hull_meV_per_atom": 13, "magnetic_order": "none"}, "notes_on_the_results": {"notes": ["Part of Sb 5p lies far down, among the s bands, which pull its lower mark down to −14.3 eV, and can pull its centre too, which comes out at −6.12 eV, so neither is given as a value.", "The remaining notes are on the crystal's structure and ground state.", "The crystal's relaxation moved far from the starting structure."]}, "run_times": {"this_property": ["Our DFT code, r²SCAN+rVV10 single point with density of states (12 atoms, 48 k-points, 504-point k-mesh for the density of states): 59 s on 16 vCPUs (Intel Xeon)."]}}